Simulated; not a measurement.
{"formula": "Sr5SnS6", "space_group": "C2/m", "property": "Bader charges", "method": {"name": "r²SCAN+rVV10, with Bader's analysis of the density", "program": "our DFT code", "known_error": "In our tests on over 100 crystals, our DFT code's and VASP's mean charges of an element differed by 0.01 e in the median, and by about 0.3 e at most, in perchlorates, where our DFT code's match a calculation with all the electrons."}, "notes": ["A Bader charge is not an oxidation state: in a salt it's usually smaller, and in an alloy it also counts how the atoms share the space.", "Our own script averages the atoms' charges, and gives any maximum of the density on a bond between two like atoms of a non-metal or metalloid to those atoms.", "The values leave out spin–orbit coupling.", "The remaining notes are on the crystal's structure and ground state.", "The gap in r²SCAN+rVV10 is typically 20 to 30% too narrow, by our tests."], "structure": {"cell": {"a": 7.336, "b": 12.705, "c": 7.334, "beta": 109.46}, "sites": [["Sr", "2a", 0, 0, 0], ["Sr", "4g", 0, 0.3346, 0], ["Sr", "4h", 0, 0.1669, 0.5], ["Sn", "2d", 0, 0.5, 0.5], ["S", "4i", 0.2512, 0, 0.7485], ["S", "8j", 0.2488, 0.3342, 0.7492]], "relaxed_in": "r²SCAN+rVV10", "starting_structure": "a calculated one from the Alexandria database"}, "values": {"mean_charges_e": {"Sr": 1.52, "Sn": 1.05, "S": -1.44}, "mean_basin_volumes_Å3": {"Sr": 18.8, "Sn": 23.8, "S": 34.1}}, "ground_state": {"method": "r²SCAN+rVV10", "program": "our DFT code", "energy_above_hull_meV_per_atom": 31, "magnetic_order": "none"}, "run_times": {"this_property": ["Our DFT code, r²SCAN+rVV10 single point with Bader charges (12 atoms, 5×5×5 k-mesh): 7 s on 16 vCPUs (AMD EPYC)."]}}